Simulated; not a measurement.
{"formula": "NbMo2", "space_group": "I4/mmm", "property": "electric field gradients and quadrupole couplings", "method": {"name": "r²SCAN", "program": "dft", "known_error": "In our tests on 74 crystals, 83 quadrupole couplings of various elements lay typically 10% from the measured ones, and within 25% four times in five, though small ones can be far off."}, "notes": ["The gradients are for atoms at rest. Vzz is the tensor's principal value of largest size. A coupling is the size of eQVzz/h, for the isotope's tabulated quadrupole moment Q (Stone, IAEA, INDC(NDS)-0833, 2021)."], "caution": "Some of these results are doubtful; see the notes after them.", "structure": {"cell": {"a": 3.193, "c": 9.633}, "sites": [["Nb", "2a", 0, 0, 0], ["Mo", "4e", 0, 0, 0.3293]], "relaxed_in": "r²SCAN", "starting_structure": "a calculated one from the Open Quantum Materials Database"}, "values": {"sites": {"Nb": {"Vzz_1e21_V_per_m2": 0.46, "asymmetry": 0.0, "Vzz_axis": "along c", "isotope": "93Nb", "quadrupole_coupling_size_MHz": 3.53, "highest_NQR_line_MHz": 0.589}, "Mo": {"Vzz_1e21_V_per_m2": -0.03}}}, "ground_state": {"method": "r²SCAN", "program": "dft", "energy_above_hull_meV_per_atom": 0, "magnetic_order": "none"}, "notes_on_the_results": {"notes": ["By Löwdin's projections, Nb's d orbitals hold 4.25 electrons, and dxy + dx²−y² − (dxz + dyz)/2 − dz² is +0.02, with z along the axis of Vzz. These counts move charge from anions to cations, so they compare only between sites with like neighbours, and to about 0.03 electron. A positive imbalance makes Vzz more positive, but uneven p orbitals, which aren't counted, often outweigh it.", "At Mo, a coarser mesh of k-points may change the gradient by up to a quarter, or by 0.04 × 10²¹ V/m² where it is small.", "At Mo the asymmetry comes out as 0.00, and 95Mo's coupling and highest NQR line as 0.017 and 0.005 MHz. Only Vzz is given as a value, and it shows only that the gradient is near zero, since in a metal so small a one may be mostly the k-mesh's noise."]}, "run_times": {"this_property": ["r²SCAN single point with electric field gradients (3 atoms, 21,600 k-points): 10 s on 16 vCPUs (AMD EPYC).", "r²SCAN single point with electric field gradients (3 atoms, 7,776 k-points): 12 s on 4 vCPUs (AMD EPYC).", "r²SCAN single point (3 atoms, 4,608 k-points): 13 s on 4 vCPUs (AMD EPYC).", "Together these used 4.3 vCPU-minutes."]}}